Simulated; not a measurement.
{"formula": "Mg2Sn", "space_group": "Fm-3m", "property": "the elastic constants, and the bulk, shear and Young's moduli", "method": {"name": "small strains, starting from the crystal as relaxed in r²SCAN", "program": "our DFT code", "run_in": "r²SCAN", "as_run": ["Our DFT code strained the relaxed crystal, in r²SCAN."], "in_general": "The cell is strained slightly along each independent direction, its atoms are relaxed, and the elastic constants are read from the stresses, in the ground state's own method and magnetic order. The moduli are Hill's means for a dense polycrystal at 0 K. They say how a perfect crystal gives at first, and nothing of when it yields or breaks. Our DFT code, VASP or ABINIT gives the forces and stresses, and our own scripts fit the constants to them. Outside our DFT code they also relax the atoms, and they correct VASP's stress for its cutoff."}, "notes": ["Our DFT code strained the relaxed crystal, in r²SCAN."], "structure": {"cell": {"a": 6.761}, "sites": [["Mg", "8c", 0.25, 0.25, 0.25], ["Sn", "4a", 0, 0, 0]], "relaxed_in": "r²SCAN", "starting_structure": "a measured one from the Crystallography Open Database"}, "values": {"bulk_modulus_in_GPa": 46, "shear_modulus_in_GPa": 36, "Young's_modulus_in_GPa": 87}, "notes_on_the_results": {"notes": ["Elastic constants in GPa (atoms relaxed under strains of about 1%): C₁₁ = 88.5, C₁₂ = 24.9, C₄₄ = 40.0.", "A polycrystal, by Hill's mean: bulk modulus 46.1 GPa, shear modulus 36.5 GPa, Young's modulus 86.6 GPa, Poisson's ratio 0.19."]}, "run_times": {"this_calculation": ["Our DFT code, r²SCAN relaxation in a fixed cell for the elastic constants, 2 runs (3 atoms, 16×16×16 k-mesh, 3 steps): 10 to 18 s each on 16 vCPUs (AMD EPYC)."]}}